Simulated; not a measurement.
{"formula": "C9H6BrClO", "space_group": "P2_1/c", "property": "relaxed structure and formation energy", "method": {"name": "r²SCAN+rVV10", "program": "dft", "known_error": "On molecular and organic crystals with hydrogen in our tests, none with a Hubbard U, it put 14 formation energies 0.1 eV per atom below their measured enthalpies, and made volumes 5% too small, on average. Its competing phases and elements may have used any of our builds. Put on one zero, their energies agreed within 0.13 meV per atom in nine of ten, but about one magnetic run in fifty ended in another state."}, "notes": ["The hull is built from a list of measured and predicted phases of these elements, in the same method. Most of those were relaxed by a learned potential and then loosely by DFT, which in a few left the potential's cell as it was.", "The formation energy leaves out zero-point energy, which matters with so much hydrogen.", "The cohesive energy is relative to free atoms, and not to free molecules.", "An organic compound can lie far above the hull and still keep, since its bonds change only over high barriers.", "The groups are judged by their atoms' distances, and leave out bonds to metals.", "A label such as C1 counts that element's sites, in the structure's order.", "The formation energy is relative to graphite, H₂ molecules, O₂ molecules, solid Br₂ and Cl₂ molecules.", "Our list of phases has no other structure of this formula, so none was compared.", "In a crystal of molecules, the gap in r²SCAN+rVV10 was typically 35 to 45% narrower than by G₀W₀ in our tests."], "values": {"formation_energy_eV_per_atom": -0.117, "energy_above_hull_meV_per_atom": 219, "cohesive_energy_eV_per_atom": 5.06, "band_gap_eV": 2.93, "gap_is_direct": false, "least_direct_gap_eV": 2.94, "density_g_per_cm3": 1.95, "volume_Å3_per_atom": 11.61, "magnetic_order": "none", "covalent_groups_of_non_metals_per_formula_unit": {"C9H6BrClO": 1}, "dimensions_of_bonding": 0, "is_polar": false, "nearest_neighbours_Å": {"C–H": 1.08, "C–O": 1.21, "C–C": 1.38, "C–Cl": 1.78, "C–Br": 1.97}, "neighbours": {"C1": "1 H at 1.09 Å, 2 C at 1.49 and 1.52 Å (C–C–C 104°) and 1 Br at 1.97 Å", "C2, C4, C6 and C9": "1 H at 1.08 to 1.09 Å and 2 C at 1.38 to 1.40 Å (C–C–C 118 to 122°)", "C3 and C5": "3 C at 1.38 to 1.49 Å", "C7": "1 H at 1.09 Å, 2 C at 1.52 and 1.54 Å (C–C–C 105°) and 1 Cl at 1.78 Å", "C8": "1 O at 1.21 Å and 2 C at 1.46 and 1.54 Å", "H1, H2, H3, H4, H5 and H6": "1 C at 1.08 to 1.09 Å", "O": "1 C at 1.21 Å", "Br": "1 C at 1.97 Å", "Cl": "1 C at 1.78 Å"}, "lowest_mixture_of_other_formulas": [{"formula": "C", "share_of_atoms": 0.472}, {"formula": "(H3O)Br", "space_group": "R3m", "share_of_atoms": 0.278, "formation_energy_eV_per_atom": -0.827, "structure_is_from": "the Materials Project"}, {"formula": "CH4", "space_group": "I-43m", "share_of_atoms": 0.139, "formation_energy_eV_per_atom": -0.258, "structure_is_from": "the Materials Project"}, {"formula": "HCl", "space_group": "Cmc2_1", "share_of_atoms": 0.111, "formation_energy_eV_per_atom": -0.632, "structure_is_from": "the Materials Project"}], "energy_above_that_mixture_meV_per_atom": 219}, "structure": {"cell": {"a": 7.551, "b": 8.101, "c": 15.291, "beta": 116.66}, "sites": [["C", "4e", 0.1775, 0.1589, 0.2838], ["C", "4e", 0.1858, 0.1425, 0.4552], ["C", "4e", 0.2115, 0.0779, 0.3779], ["C", "4e", 0.2178, 0.0389, 0.5333], ["C", "4e", 0.271, 0.5863, 0.8798], ["C", "4e", 0.2722, 0.6265, 0.0344], ["C", "4e", 0.2846, 0.0469, 0.2429], ["C", "4e", 0.2981, 0.621, 0.7928], ["C", "4e", 0.3002, 0.6909, 0.9576], ["H", "4e", 0.02, 0.1666, 0.2336], ["H", "4e", 0.1423, 0.23, 0.9548], ["H", "4e", 0.1983, 0.0869, 0.5947], ["H", "4e", 0.2926, 0.7041, 0.096], ["H", "4e", 0.3465, 0.6822, 0.4581], ["H", "4e", 0.4357, 0.0903, 0.2646], ["O", "4e", 0.3295, 0.7524, 0.7641], ["Br", "4e", 0.2677, 0.1102, 0.7995], ["Cl", "4e", 0.1696, 0.0341, 0.1131]], "relaxed_in": "r²SCAN+rVV10", "before_relaxation": {"source": "a measured one from the Crystallography Open Database", "space_group": "P2_1/c", "cell": {"a": 7.836, "b": 8.228, "c": 15.586, "beta": 115.99}, "sites": [["C", "4e", 0.1769, 0.1594, 0.2819], ["C", "4e", 0.186, 0.1413, 0.4525], ["C", "4e", 0.2127, 0.077, 0.3759], ["C", "4e", 0.2182, 0.0377, 0.5297], ["C", "4e", 0.2728, 0.5839, 0.8777], ["C", "4e", 0.2755, 0.6242, 0.0312], ["C", "4e", 0.2835, 0.0487, 0.2414], ["C", "4e", 0.2986, 0.6183, 0.7903], ["C", "4e", 0.3035, 0.6881, 0.9551], ["H", "4e", 0.0379, 0.1556, 0.2383], ["H", "4e", 0.1475, 0.2491, 0.9522], ["H", "4e", 0.2008, 0.0784, 0.5824], ["H", "4e", 0.2956, 0.6912, 0.0845], ["H", "4e", 0.3418, 0.7023, 0.4555], ["H", "4e", 0.4144, 0.0929, 0.2617], ["O", "4e", 0.3278, 0.7489, 0.7621], ["Br", "4e", 0.2637, 0.1128, 0.7967], ["Cl", "4e", 0.1689, 0.0335, 0.1131]]}}, "measured": ["Measured at 158 K: a = 7.836 Å, b = 8.228 Å, c = 15.586 Å and β = 115.99° (Yu et al., Acta Crystallographica E, 2005; COD 2205276). The relaxed volume is 7.5% smaller. In the measured cell, the relaxed fractional coordinates put every atom but H within 0.07 Å of its measured place, and every H within 0.22 Å. A measured place of H is often rough, above all where it was found with X-rays, which hardly see H and put it too near the atom that it is bonded to."], "notes_on_the_results": {"notes": ["DFT reaches this structure both by itself and after a learned potential has taken the relaxation's first steps. No distortion of lower symmetry was looked for, except any that an order of spins or orbitals brings, so the crystal may be unstable against one.", "Its volume ends 7% smaller than in the measured structure from which it began. The calculation leaves out thermal and zero-point expansion.", "The strongest bonds, judged by their lengths, form separate C₉H₆OBrCl groups, and the shortest contact between those is H–O at 2.38 Å. Between atoms other than H it is O–Br at 3.02 Å.", "No moments survive from a start with parallel spins.", "The band gap is indirect, from the zone-boundary point k = (0.5, 0, 0) to Γ. The least direct gap lies at Γ. Here k is in the reciprocal axes of the conventional cell."]}, "run_times": {"relaxation_and_ground_state": ["The learned potential PET-MAD, first guess at the structure, which DFT may not use (72 atoms): 67 s on 4 vCPUs (AMD EPYC).", "r²SCAN+rVV10 single point, 2 runs (72 atoms, 12 k-points, spin-polarised): 12 to 18 s each on 16 vCPUs (AMD EPYC).", "r²SCAN+rVV10 relaxation, 5 runs (72 atoms): from 10 s (12 k-points, 2 steps) to 83 s (12 k-points, 14 steps) on 16 vCPUs, summing to 3.2 min.", "r²SCAN+rVV10 single point with band energies, 3 runs (72 atoms, 12 k-points): from 18 s (bands at 14 k-points) to 37 s (bands at 80 k-points) on 16 vCPUs (Intel Xeon), summing to 80 s.", "Together these used 85 vCPU-minutes."]}}